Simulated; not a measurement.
{"formula": "La2W3O12", "space_group": "C2/c", "property": "barrier to an ion's migration", "of": {"ion": "La", "charge": 3, "mechanism": "vacancy", "path": "the easiest that leads in all three directions"}, "method": {"name": "r²SCAN in a supercell, on paths from nudged elastic bands in the learned potential PET-MAD", "program": "The DFT code, with UPET 0.3.1 and ASE 3.30 for the paths", "known_error": ""}, "notes": ["The barrier is the least energy, above the lowest form of one isolated vacancy, at which the hops that were found join into one network in three directions. The energy to make the vacancy, its binding to other defects, and zero-point motion are left out.", "The supercell has 68 atoms and repeats every 7.9 Å, with the crystal's lattice held. The vacancy is made by removing La³⁺, against a uniform background charge, so no polaron goes with it. A real vacancy may take a lower charge than that.", "The potential's own figures come from structures that the learned potential PET-MAD relaxed and DFT didn't. The potential was trained on r²SCAN, and has no notion of charge.", "The search follows a limited number of forms and hops, and can miss a lower path.", "Fixed settings of the search for hops, unless a run says otherwise: BFGS relaxes the defect's forms to 0.015 eV/Å or for 150 steps, whichever comes first. Each hop is first relaxed halfway along, in up to 5 of the roomiest ways past the atoms in between. Only hops that may bear on a barrier, and a few more, get a band, by one of those ways. Another way gets one only if its middle lies below that band's top, so a lower way can be missed. A band starts with 5 to 9 images between its ends, and has springs of 1 eV/Å² and the improved tangent. FIRE moves it to 0.3 eV/Å or for 25 steps, and then, with its top image climbing and looser limits for the others, to 0.04 eV/Å or for 80 steps. A band that passes a resting place is split there. A top image that hasn't settled is then moved on its own, by BFGS. A hop is given up if its ends relax to other places, if over 0.12 eV/Å is left on its top image, or if an atom jumps over 2.2 Å between images. In a larger cell BFGS relaxes each form and saddle to 0.01 eV/Å or for 110 steps, with a saddle kept from moving along its unstable mode, or along its band if none is found. It counts as lost there if its fastest atom's distance to one of its 4 nearest neighbours changes by over 0.3 Å. Any band still running 120 minutes into the search is stopped, and so is any relaxation at 180 minutes.", "Fixed settings of the denser bands in PET-MAD: up to 12 hops that still have no saddle, and may decide the easiest path or the barrier that was asked for, get such bands from two starts, and keep the lower. Those have 7 to 35 images between their ends, whatever number the run has set, and springs of 5 eV/Å². FIRE moves them whole for up to 250 steps, and only then do their top images climb, by BFGS. They are given up 220 minutes into the search, and in this potential the search's other two limits on time are 180 minutes longer than usual.", "Fixed settings of DFT's correction of a hop: it takes up to 10 quasi-Newton steps, which start from the potential's force constants and move no atom over 0.2 Å. They end once the next is predicted to change the energy by under 0.02 eV, or 0.06 after the last that is allowed, and that change is added. A saddle whose first forces reach 0.15 eV/Å (rms) is also tested by a step off it, if any step is left.", "The values leave out spin–orbit coupling.", "The remaining notes are on the crystal's structure and ground state.", "In a wide-gap oxide of Ti, V, Nb, Ta, Mo or W, the gap in r²SCAN is typically 0 to 15% below the measured edge of absorption, by our tests."], "caution": "Some of these results are doubtful; see the notes after them.", "values": {"barrier_in_all_three_directions_eV": 3.03, "hops_calculated_in_DFT": [{"between": "two La sites", "length_Å": 4.24, "saddle_above_the_lowest_form_eV": 3.03}], "neighbours_of_the_moving_ion": {"at_the_limiting_saddle": "4 O at 2.26 to 2.56 Å", "nearest_other_atom_there": "O at 2.67 Å", "nearest_O_there_had_they_not_moved": "1.46 to 2.92 Å", "nearest_O_when_it_is_on_its_lattice_site": "8 at 2.43 to 2.59 Å"}, "by_the_learned_potential_alone": {"barrier_in_all_three_directions_without_size_correction_eV": 3.23, "energies_along_the_limiting_hop_without_size_correction_eV": [0.01, 0.5, 1.53, 2.66, 3.23, 2.62, 1.45, 0.49, 0.03], "limiting_hop_bows_by_Å": 0.2}}, "structure": {"cell": {"a": 7.902, "b": 11.846, "c": 11.717, "beta": 109.42}, "sites": [["La", "8f", 0.1816, 0.1264, 0.096], ["W", "4e", 0, 0.8819, 0.25], ["W", "8f", 0.1543, 0.3537, 0.5464], ["O", "8f", 0.0123, 0.0404, 0.8853], ["O", "8f", 0.0685, 0.3001, 0.9617], ["O", "8f", 0.1179, 0.2126, 0.4266], ["O", "8f", 0.1373, 0.4613, 0.4413], ["O", "8f", 0.1909, 0.2043, 0.7803], ["O", "8f", 0.219, 0.4223, 0.69]], "relaxed_in": "r²SCAN", "starting_structure": "a calculated one from the Materials Project"}, "ground_state": {"method": "r²SCAN", "program": "dft", "energy_above_hull_meV_per_atom": 0, "magnetic_order": "none"}, "notes_on_the_results": {"notes": ["The path also needs 2 other kinds of hop, with lower saddles, which this calculation left to the potential.", "The barrier isn't corrected for the strain between the defect and its periodic copies, which is often worth 0.1 eV. The potential's correction, from a cell of 272 atoms (16.2 Å), wasn't applied, since not every form and saddle could be followed into that cell. With the larger cell's energies, the potential's own barrier would go from 3.23 to 2.72 eV. No elastic band was run there, and its forms and saddles were only relaxed again, so one of them may have turned into another. By a sum over point charges, the charge's interaction with its copies makes the barrier too high by about 1.2 eV divided by the static permittivity, which wasn't calculated.", "On the potential's vacancy and saddle, r²SCAN found forces of 0.23 eV/Å (rms). Relaxing them in r²SCAN moved atoms by up to 0.12 Å. That took 1 step for the vacancy and 1 step for the saddle.", "Of 4 candidate hops, the potential has a finished band for each. With no correction for the cell's size, it has the limiting hop's top at 3.23 eV. The lowest hops that this calculation left to the potential are one of 5.13 Å along [201], with its top at 1.35 eV; one of 5.31 Å in the ac plane, at 1.69 eV; one of 4.05 Å, at 2.12 eV.", "The easiest path, which crosses the crystal along a, takes 1.59 eV, by a calculation that rests partly on structures which only the potential relaxed. The search tries no hop longer than 5.4 Å, and the 1.59 eV hop is nearly that long, so it may have missed a lower path.", "The potential's own barrier is rough, as any over 3 eV is, since a potential learns few cells that are so squeezed.", "In the supercell the potential has 1.69 eV for the saddle that limits its own easiest path, and on the same structures, with no atom moved, a second potential, PET-OMat, has 1.57 eV."]}, "run_times": {"this_property": ["The learned potential PET-MAD, relaxations and nudged elastic bands for a vacancy's hops, then single points of the smaller cell in PET-OMat (67 atoms, at least 4 paths, minima and saddles relaxed again with 271 atoms): 22 min on 16 vCPUs (Intel Xeon).", "The learned potential PET-MAD, finite-difference Hessian to precondition DFT's steps, 2 runs (67 atoms): 57 to 81 s each on 4 vCPUs.", "r²SCAN single point (67 atoms, 1 k-point, charged cell): 22 s on 4 vCPUs (AMD EPYC).", "r²SCAN single point, 4 runs (67 atoms, 1 k-point, charged cell): 20 to 26 s each on 4 vCPUs (AMD EPYC), summing to 87 s.", "Together these used 6.0 vCPU-hours."]}}